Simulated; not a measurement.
{"formula": "CuMg2InS4", "space_group": "I-42m", "property": "Seebeck coefficient against doping and temperature", "of": {"carriers": "electrons"}, "method": {"name": "Boltzmann equation at a constant relaxation time, on HSE06's bands with spin–orbit coupling, as our own script fitted them to its levels and r²SCAN's", "program": "The DFT code and BoltzTraP2 26.3.1"}, "notes": ["BoltzTraP2 interpolated the bands from 141 k-points that symmetry leaves distinct, and misses further points near the edges by about 1 meV.", "Each mass is that of one parabolic band with as many electrons and the same conductivity or Seebeck coefficient.", "The values without an axis are for grains of all orientations side by side.", "While one sign of carrier conducts, the coefficient depends on how the relaxation time changes with energy, and not on its length. The second set of values has scattering in proportion to the density of states, which in doped crystals missed measurements by more, nearly always falling short, and sometimes had the wrong sign.", "The highest power factor is sought among the dopings of 10¹⁷ to 10²¹ per cm³ that give the coefficient the carriers' own sign, and leave the Fermi level within 0.5 eV of the gap.", "Doping only moves the Fermi level in the static crystal's bands, which is crude at 10²¹ per cm³. Phonon drag and polarons are left out, and whether the crystal can be so doped or so heated isn't calculated.", "The remaining notes are on the crystal's structure and ground state.", "r²SCAN puts Cu's and Ag's filled d levels too high, so such a compound's gap is typically 0.6 to 1.1 eV too narrow, and can close."], "caution": "Some of these results are doubtful; see the notes after them.", "structure": {"cell": {"a": 5.609, "c": 11.159}, "sites": [["Cu", "2a", 0, 0, 0], ["Mg", "4d", 0, 0.5, 0.25], ["In", "2b", 0, 0, 0.5], ["S", "8i", 0.2385, 0.2385, 0.1223]], "relaxed_in": "r²SCAN", "starting_structure": "a calculated one, made by putting other elements into a structure from the Materials Project or the Crystallography Open Database and relaxing it with the learned potential PET-OMat"}, "values": {"net_doping_per_cm3": [1e+18, 1e+19, 1e+20, 1e+21], "seebeck_coefficient_microvolt_per_K": {"300 K": [-310, -134, -36, null], "600 K": [-401, -211, -71, null], "900 K": [-457, -263, -104, null]}, "seebeck_coefficient_with_scattering_by_density_of_states_microvolt_per_K": {"300 K": [-259, -94, -15, null], "600 K": [-347, -161, -32, null], "900 K": [-398, -206, -52, null]}, "seebeck_coefficient_by_axis_microvolt_per_K": {"a": {"300 K": [-310, -134, -36, null], "600 K": [-401, -211, -71, null], "900 K": [-457, -263, -104, null]}, "c": {"300 K": [-310, -134, -36, null], "600 K": [-401, -211, -71, null], "900 K": [-456, -263, -102, null]}}, "conductivity_over_relaxation_time_1e18_per_ohm_m_s": {"300 K": [0.11, 1.1, 9.0, null], "600 K": [0.11, 1.0, 8.8, null], "900 K": [0.099, 0.98, 8.4, null]}, "conductivity_over_relaxation_time_by_axis_1e18_per_ohm_m_s": {"a": {"300 K": [0.12, 1.2, 9.4, null], "600 K": [0.11, 1.1, 9.2, null], "900 K": [0.1, 1.0, 8.8, null]}, "c": {"300 K": [0.1, 1.0, 8.1, null], "600 K": [0.096, 0.94, 7.9, null], "900 K": [0.09, 0.88, 7.6, null]}}, "fermi_level_above_the_conduction_band_bottom_eV": {"300 K": [-0.02, 0.06, 0.29, null], "600 K": [-0.11, 0.03, 0.28, null], "900 K": [-0.22, -0.03, 0.26, null]}, "conductivity_mass_in_electron_masses": {"300 K": [0.25, 0.26, 0.31, null], "600 K": [0.26, 0.27, 0.32, null], "900 K": [0.28, 0.29, 0.33, null]}, "seebeck_mass_in_electron_masses": {"300 K": [0.24, 0.24, 0.26, null], "600 K": [0.24, 0.25, 0.26, null], "900 K": [0.25, 0.25, 0.27, null]}, "highest_power_factor_over_relaxation_time_1e10_W_per_m_K2_s": {"300 K": 2.0, "600 K": 5.3, "900 K": 9.4}, "doping_at_that_power_factor_per_cm3": {"300 K": 1e+19, "600 K": 3e+19, "900 K": 5e+19}, "seebeck_coefficient_at_that_power_factor_microvolt_per_K": {"300 K": -134, "600 K": -137, "900 K": -139}, "gap_of_these_bands_eV": 2.39}, "ground_state": {"method": "r²SCAN", "program": "dft", "energy_above_hull_meV_per_atom": 28, "magnetic_order": "none"}, "notes_on_the_results": {"notes": ["The bands are r²SCAN's, corrected by a fit to HSE06's own levels at 47 k-points. Near the edges the fit misses a point that is left out of it by about 2 meV, on average.", "The bands have a gap of 2.39 eV, against a gap of 1.50 eV in r²SCAN with spin–orbit coupling.", "Within 0.3 eV of their bottom, the conduction bands have minima at Γ (one valley).", "A null Seebeck coefficient at one doping is where the Fermi level would lie over 0.5 eV beyond the gap, which wasn't calculated."], "on_the_method": {"known_error": "In our only tests with gaps over 1 eV in r²SCAN, on three oxides and TiCoSb, whose gaps reach 2.2 eV, it fell short of all 14 measured coefficients, typically by a third."}}, "run_times": {"this_property": ["r²SCAN+SOC single point with band energies, 3 runs (8 atoms, 75 k-points): from 11 s (bands at 30 k-points) to 22 s (bands at 78 k-points) on 16 vCPUs (AMD EPYC), summing to 51 s.", "r²SCAN+SOC single point with band energies, 3 runs (8 atoms, 75 k-points): from 22 s (bands at 14 k-points) to 24 s (bands at 8 k-points) on 4 vCPUs (AMD EPYC), summing to 69 s.", "Gaussian-process model of a hybrid's correction to the bands, 3 runs: 1 to 2 s each on 4 vCPUs (Intel Xeon), summing to 4 s.", "HSE06+SOC single point with band energies, 2 runs (8 atoms, 32 k-points, light settings): 95 s (bands at 17 k-points) and 2.9 min (bands at 22 k-points) on 16 vCPUs (AMD EPYC).", "BoltzTraP2, band interpolation and Boltzmann transport (8 atoms, 12 bands, 141 irreducible k-points): 6 s on 4 vCPUs (Intel Xeon).", "BoltzTraP2, band interpolation and search for valleys (8 atoms, 12 bands, 141 irreducible k-points): 3 s on 4 vCPUs (Intel Xeon).", "Together these used 90 vCPU-minutes."]}}